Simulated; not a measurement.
{"formula": "Rb2ZnSnSe4", "space_group": "I-42m", "property": "Mössbauer parameters", "of": {"nucleus": "119Sn"}, "method": {"name": "r²SCAN+rVV10", "program": "dft", "known_error": "In our tests its isomer shifts missed 27 measured ones by 0.12 mm/s on average, and its splittings were typically a quarter off, and too large for tin(II)."}, "notes": ["The parameters are for atoms at rest. Velocities are for the γ ray of 23.87 keV. The splitting has the sign of eQVzz, for the excited level's tabulated quadrupole moment Q of −132 mb (Stone, IAEA, INDC(NDS)-0833, 2021).", "The isomer shift is against CaSnO₃ or SnO₂, from the density at the nucleus by a straight line that is fitted to the measured shifts of 27 sites. How well it ranks similar crystals hasn't been tested.", "Spin–orbit coupling is left out, which can move the gradients at and beside Sn. In our tests it moved some heavy elements' by next to nothing, and Bi's in Bi₂Se₃ by over half.", "The remaining notes are on the crystal's structure and ground state.", "The gap in r²SCAN+rVV10 is typically 20 to 30% too narrow, by our tests.", "With spin–orbit coupling a gap in r²SCAN+rVV10 is usually too narrow, so it needn't be nearer the real one than the gap without."], "structure": {"cell": {"a": 8.242, "c": 6.748}, "sites": [["Rb", "4c", 0, 0.5, 0], ["Zn", "2a", 0, 0, 0], ["Sn", "2b", 0, 0, 0.5], ["Se", "8i", 0.1621, 0.1621, 0.2464]], "relaxed_in": "r²SCAN+rVV10", "starting_structure": "a calculated one, made by putting other elements into a structure from the Materials Project or the Crystallography Open Database and relaxing it with the learned potential PET-OMat"}, "values": {"sites": {"Sn": {"isomer_shift_mm_per_s": 1.55, "quadrupole_splitting_mm_per_s": 0.34, "Vzz_1e21_V_per_m2": -4.13, "asymmetry": 0, "Vzz_axis": "along c"}}}, "ground_state": {"method": "r²SCAN+rVV10", "program": "dft", "energy_above_hull_meV_per_atom": 0, "magnetic_order": "none"}, "notes_on_the_results": {"notes": ["By Löwdin's projections, Sn's valence shell holds 1.25 s and 2.09 p electrons, of which the p orbital along the axis of Vzz holds 0.70 electrons, and the two across it 0.69 each on average. These counts move charge from anions to cations, so they compare only between sites with like neighbours, and to about 0.03 electron. In our tests an imbalance of under 0.2 electron followed the gradient poorly. In a few test crystals an s electron was worth about +3.6 mm/s of shift, and a p electron −0.4."]}, "run_times": {"this_property": ["r²SCAN+rVV10 single point with electric field gradients (8 atoms, 192 k-points): 49 s on 4 vCPUs (Intel Xeon).", "r²SCAN+rVV10 single point (8 atoms, 192 k-points): 40 s on 4 vCPUs (Intel Xeon).", "Together these used 5.9 vCPU-minutes."]}}